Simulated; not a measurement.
{"formula": "Ba2PtAgN", "space_group": "P4/mmm", "property": "optical response and colour of a metal", "method": {"name": "r²SCAN+rVV10", "program": "dft", "known_error": "In our tests on 21 metals, its reflectance near 633 nm missed the measured one by 4 percentage points in the median, but by 19 to 28 in copper, TiN and AuAl₂, and in an earlier test by 38 in VN."}, "notes": ["The spectrum is that of independent particles, without local fields or spin–orbit coupling. The free electrons' damping isn't calculated, but taken as 0.1 eV. The transitions between bands are smeared by 0.1 eV, and their lifetimes, which would smooth peaks and dips, are left out.", "A reflectance is a flat surface's at normal incidence, and the colour is that of its mirror reflection in daylight. They and ε are means over polarisations. The film is free-standing and has that mean ε, and the sunlight is AM1.5G. The sphere is far smaller than the wavelength, and a value for a range is a mean over photon energy. The dip is the lowest clear local minimum from 390 to 750 nm, and its place is only rough.", "r²SCAN+rVV10 puts the filled d bands of Ag too high, so any transitions from them begin too low, in a true metal by some tenths of an eV.", "The lowest plasmon is taken as the first energy at which ε₁ rises through zero with an ε₂ under 2, or under 5 if that zero is sharp. The strongest peak of energy loss can lie far higher. Over 8 eV ε₁ often grazes zero, so the plasmon can be many eV wide, and another zero could have counted. Its energy hasn't been tested against measurement."], "structure": {"cell": {"a": 5.75, "c": 3.829}, "sites": [["Ba", "2e", 0, 0.5, 0.5], ["Pt", "1a", 0, 0, 0], ["Ag", "1c", 0.5, 0.5, 0], ["N", "1b", 0, 0, 0.5]], "relaxed_in": "r²SCAN+rVV10", "starting_structure": "a calculated one from the Alexandria database"}, "values": {"unscreened_plasma_energy_of_free_electrons_eV": 3.75, "least_unscreened_plasma_energy_over_polarisations_eV": 3.24, "polarisation_of_plasmon_and_onset": "along c", "lowest_plasmon_eV": 10.11, "interband_onset_eV": null, "reflectance_percent": {"450 nm": 43, "550 nm": 34, "633 nm": 39, "650 nm": 40}, "permittivity_at_633_nm": {"ε1": -0.27, "ε2": 6.1}, "dip_in_reflectance": {"wavelength_nm": 560, "reflectance_percent": 34}, "interband_ε2": {"0.5 eV": 26, "0.75 eV": 19, "1 eV": 16, "1.25 eV": 17, "1.5 eV": 9.2, "2 eV": 5.9, "3 eV": 8.5, "5 eV": 3.8}, "plasmonic_quality_−ε1/ε2_at_633_nm": 0.04, "colour_CIELAB": {"L*": 66, "a*": 6, "b*": -8, "C*": 10}, "sunlight_absorbed_by_an_opaque_piece_percent": 53, "daylight_through_a_10_nm_film_percent": 53, "width_of_hyperbolic_range_eV": 0.0, "absorption_of_a_small_sphere_in_water_um2_per_um3": {"400 to 700 nm": 20, "700 to 1350 nm": 11}, "mean_interband_ε2_from_800_to_2500_nm": 17}, "ground_state": {"method": "r²SCAN+rVV10", "program": "dft", "energy_above_hull_meV_per_atom": 71, "magnetic_order": "none"}, "notes_on_the_results": {"notes": ["The free electrons' plasma energy is 3.75 eV (3.2 across c and 4.6 along c). The plasmon is given for light polarised along c, where the crystal conducts best. That polarisation's ε₁ first rises through zero at 4.23 eV, but with an ε₂ of 2.5 that is too damped to count as a plasmon. With such a loss a zero counts only if its width is under a fifth of its energy, and this one's width is 1.26 eV. The lowest zero that is sharp, or has little loss, is the plasmon at 10.11 eV.", "Up to 8 eV, the mean ε₂ of the transitions between bands has local peaks of 8.9 at 2.9 eV and 4.7 at 5.4 eV. For light polarised along c, the ε₂ of the transitions between bands is already over 1 at 0.3 eV, the lowest energy that is looked at, so no onset is given. A clear window, in which it stays under 1 just above the plasmon, is looked for only where the plasmon lies under 5 eV.", "At 633 nm, by axis, ε is 3.7 + 5.3i across c and −8.2 + 7.6i along c. Depending on the polarisation, it reflects 25% across c and 67% along c, a contrast of 42 points.", "Between 0.5 and 5 eV, a small sphere of it in water absorbs with its most prominent peak at 3.42 eV, where its cross-section for each volume is 70 μm² per μm³ and ε is −2.7 + 2.5i for the polarisation that absorbs most. The sphere's plasmon needs ε₁ near −3.5 and a small ε₂.", "From 1.48 eV to 3.43 eV, ε₁ is negative for one polarisation and positive for another, and that is the widest of several such stretches. But to count as hyperbolic it has to be larger in size than ε₂ in both, and no such range is 0.05 eV wide. Within that stretch it comes nearest at 2.73 eV, where ε is 6.9 + 8.5i across c and −6.1 + 7.6i along c."]}, "run_times": {"this_property": ["r²SCAN+rVV10 single point with independent-particle optics (5 atoms, 448 k-points, 112-point k-mesh for the optics, 84 bands, k·p interpolation between the k-points): 51 s on 4 vCPUs (Intel Xeon)."]}}